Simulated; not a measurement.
{"material": "amorphous Si₅₂Al₃₄La₁₄ oxynitride with 10% N", "family": "silicate glasses and oxynitrides", "design": {"base": "Si", "second": "La", "second_percent": 14, "third": "Al", "third_percent": 34, "fourth": null, "fourth_percent": 0, "nitrogen": 10}, "nominal_atomic_percent": {"Al": 12.7, "La": 5.23, "N": 6.26, "O": 56.37, "Si": 19.43}, "method": "One cell of this glass, which learned potentials quenched from the melt and DFT then relaxed. One cell's values scatter about the glass's. Springs kept the hot anions from pairing. So fast a quench leaves more disorder than a real glass has, and the composition may really crystallise or unmix. VASP then calculated the cells in r²SCAN+rVV10 at one k-point, without spin. A cell counts as relaxed if no force is over 0.15 eV/Å. A learned potential proposes how the ions follow a strain or a field, and directions in which it slides are pinned. That can leave one cell's modulus a fifth too high. The moduli are Voigt's averages, an upper bound. Neighbours are counted within 1.32 times the cation's usual distance to its three nearest anions, and their means are over the cations. The mean bond length averages each kind of bond's median. The formation energy is from the elements' crystals and molecules, whose runs had their own cutoff and k-meshes, with no correction. The electrons' responses are plain r²SCAN's. The spectrum is of independent electrons on a finer mesh, with the empty bands raised by HSE06's shift. Tauc's line is fitted where α is 30,000 to 200,000 per cm, and no gap is given where it ends well below the cells' lowest transitions. The index is at 633 nm, from ε∞ in a finite field, with that spectrum's dispersion.", "check_against_measurements": {"summary": "Against measurements on dense films and bulk glasses of oxides and oxynitrides, this method's mean error, and its root-mean-square error in a change, were: density 1% low and 5% (45 cases); Young's modulus 18% low and 21% (29 cases); index 1% high and 3% (34 cases); dielectric constant κ 3% low and 37% (76 cases); Tauc gap 13% low and 23% (31 cases, and 1 with no value). Over amorphous materials of all sorts, they were 1% high and 2% for 50 bond lengths, and 1% high and 13% for 53 coordination numbers. No formation energy or thermal conductivity was compared.", "properties": {"density": {"bar": "met", "least_change_taken_as_resolved": "12%"}, "Young's modulus": {"bar": "missed, with an error in a change of 21% (23% among films), against a bar of 11% and 64% for predicting no change", "least_change_taken_as_resolved": "26%"}, "refractive index": {"bar": "missed, with an error in a change of 4.1% among films, against a bar of 3.5% and 19% for predicting no change", "least_change_taken_as_resolved": "7%"}, "dielectric constant κ": {"bar": "missed, with an error in a change of 37% (45% among films), against a bar of 15% and 90% for predicting no change", "least_change_taken_as_resolved": "57%"}, "Tauc gap": {"bar": "missed, with an error in a change of 23%, against a bar of 9% and 39% for predicting no change", "least_change_taken_as_resolved": "26%"}, "mean bond length": {"bar": "missed, with an error in a change of 2.7% among films, against a bar of 2% and 22% for predicting no change", "least_change_taken_as_resolved": "4%"}, "mean coordination number": {"bar": "missed, with an error in a change of 13% (15% among films), against a bar of 10% and 69% for predicting no change", "least_change_taken_as_resolved": "17%"}}}, "atoms_in_the_cell": {"Al": 12, "La": 5, "N": 7, "O": 55, "Si": 20}, "density_g_per_cm3": 3.238, "youngs_modulus_gpa": 90.394, "mean_coordination": 4.378, "mean_bond_length_angstrom": 1.869, "formation_energy_ev_per_atom": -2.929, "static_dielectric_constant": 7.997, "refractive_index": 1.669, "tauc_gap_ev": 6.407, "bulk_modulus_gpa": 67.63, "shear_modulus_gpa": 35.387, "electronic_dielectric_constant": 2.746, "hse06_gap_between_levels_at_gamma_ev": 4.822, "failures": [], "structure_from_the_learned_potential": {"cubic_cell_side_angstrom": 10.965, "positions_angstrom": {"Al": [[6.615, 2.771, 10.284], [9.111, 1.467, 9.922], [7.895, 5.478, 0.83], [1.041, 3.904, 3.54], [7.381, 1.062, 5.986], [7.479, 7.393, 9.262], [0.108, 3.889, 6.474], [4.78, 8.343, 5.235], [7.751, 4.861, 5.911], [7.795, 10.836, 0.552], [3.218, 5.706, 0.864], [2.335, 7.193, 7.961]], "La": [[5.971, 8.051, 1.641], [3.073, 10.571, 7.552], [8.552, 8.601, 6.278], [1.543, 0.515, 3.246], [4.657, 2.582, 2.562]], "N": [[1.662, 5.672, 3.362], [6.052, 4.872, 6.581], [5.466, 3.538, 8.939], [10.952, 3.152, 8.116], [10.86, 7.81, 2.01], [8.918, 7.374, 8.184], [8.043, 1.7, 0.443]], "O": [[9.194, 2.118, 2.924], [8.397, 2.899, 9.108], [8.832, 8.277, 3.631], [6.095, 6.268, 8.784], [1.548, 2.971, 10.374], [9.694, 5.23, 9.496], [5.697, 0.354, 9.053], [2.871, 8.494, 9.105], [7.523, 6.99, 10.964], [5.674, 9.086, 3.827], [6.511, 2.235, 6.849], [10.587, 7.604, 10.309], [10.57, 10.34, 3.016], [2.363, 2.801, 4.271], [2.182, 8.42, 6.698], [4.261, 5.685, 10.47], [8.072, 3.757, 4.633], [1.573, 9.137, 0.354], [7.476, 10.661, 7.141], [5.762, 7.616, 6.466], [4.581, 10.057, 5.756], [9.008, 1.451, 5.519], [4.023, 2.997, 6.511], [7.977, 6.441, 5.143], [7.607, 6.229, 2.456], [10.073, 5.944, 3.703], [9.252, 4.512, 6.94], [8.94, 4.165, 1.216], [3.753, 6.211, 7.546], [0.745, 7.97, 4.507], [6.643, 8.893, 8.954], [8.225, 10.851, 9.686], [3.05, 3.994, 1.298], [6.758, 3.056, 2.3], [3.588, 7.355, 4.542], [6.513, 0.575, 4.556], [10.617, 9.28, 6.475], [2.683, 1.479, 1.425], [3.919, 4.731, 4.518], [1.724, 4.439, 6.132], [0.731, 6.518, 8.19], [5.243, 1.838, 0.153], [4.092, 8.307, 0.568], [8.588, 9.572, 1.413], [4.141, 0.386, 3.412], [1.967, 1.301, 8.295], [6.62, 4.517, 10.897], [1.746, 6.505, 0.48], [1.737, 10.442, 5.317], [4.182, 6.175, 2.305], [6.083, 10.373, 0.564], [10.761, 1.148, 9.86], [3.617, 10.607, 10.367], [10.71, 3.335, 4.757], [0.749, 3.004, 2.075]], "Si": [[3.042, 9.06, 10.618], [5.482, 5.011, 9.755], [9.189, 2.633, 4.456], [9.522, 3.958, 8.51], [9.754, 9.098, 2.472], [0.882, 2.122, 9.137], [10.275, 6.738, 8.956], [8.594, 6.622, 3.664], [1.025, 9.028, 5.708], [0.716, 7.725, 0.519], [3.32, 6.036, 3.694], [3.019, 3.74, 5.485], [1.941, 2.839, 0.958], [5.491, 3.388, 7.244], [5.067, 0.324, 10.603], [7.006, 10.402, 8.659], [8.26, 2.802, 1.767], [5.33, 6.259, 7.233], [0.445, 6.863, 3.367], [5.227, 10.625, 4.331]]}}, "structure_relaxed_by_dft": {"cubic_cell_side_angstrom": 10.947, "positions_angstrom": {"Al": [[6.617, 2.765, 10.257], [9.101, 1.451, 9.903], [7.88, 5.454, 0.839], [1.035, 3.895, 3.53], [7.381, 1.056, 5.978], [7.455, 7.378, 9.252], [0.102, 3.894, 6.467], [4.772, 8.343, 5.235], [7.733, 4.852, 5.909], [7.781, 10.802, 0.554], [3.217, 5.714, 0.861], [2.329, 7.174, 7.951]], "La": [[5.97, 8.028, 1.631], [3.066, 10.552, 7.553], [8.557, 8.585, 6.275], [1.539, 0.509, 3.214], [4.654, 2.607, 2.55]], "N": [[1.663, 5.661, 3.359], [6.031, 4.859, 6.555], [5.456, 3.526, 8.923], [10.922, 3.147, 8.104], [10.833, 7.787, 2.007], [8.893, 7.357, 8.171], [8.042, 1.681, 0.451]], "O": [[9.193, 2.105, 2.929], [8.367, 2.89, 9.106], [8.813, 8.254, 3.633], [6.092, 6.244, 8.761], [1.543, 2.982, 10.346], [9.668, 5.223, 9.491], [5.677, 0.357, 9.032], [2.864, 8.47, 9.097], [7.515, 6.965, 0.002], [5.658, 9.075, 3.811], [6.509, 2.228, 6.832], [10.562, 7.612, 10.285], [10.539, 10.321, 3.014], [2.361, 2.797, 4.262], [2.185, 8.406, 6.692], [4.265, 5.692, 10.456], [8.072, 3.768, 4.62], [1.561, 9.136, 0.361], [7.445, 10.627, 7.118], [5.76, 7.609, 6.456], [4.59, 10.061, 5.749], [9.009, 1.466, 5.536], [4.022, 2.977, 6.492], [7.956, 6.433, 5.151], [7.589, 6.203, 2.46], [10.052, 5.922, 3.703], [9.231, 4.507, 6.931], [8.945, 4.15, 1.21], [3.745, 6.198, 7.533], [0.731, 7.944, 4.512], [6.605, 8.871, 8.957], [8.2, 10.827, 9.662], [3.046, 4.001, 1.295], [6.764, 3.061, 2.299], [3.575, 7.36, 4.538], [6.532, 0.572, 4.534], [10.611, 9.286, 6.471], [2.688, 1.481, 1.399], [3.916, 4.728, 4.516], [1.721, 4.435, 6.134], [0.719, 6.505, 8.17], [5.24, 1.846, 0.152], [4.073, 8.301, 0.587], [8.561, 9.528, 1.407], [4.145, 0.404, 3.396], [1.98, 1.322, 8.263], [6.615, 4.507, 10.877], [1.741, 6.5, 0.47], [1.756, 10.416, 5.281], [4.179, 6.174, 2.304], [6.064, 10.358, 0.565], [10.754, 1.138, 9.843], [3.602, 10.595, 10.344], [10.7, 3.338, 4.755], [0.747, 3.0, 2.063]], "Si": [[3.03, 9.049, 10.605], [5.472, 4.996, 9.738], [9.185, 2.637, 4.455], [9.497, 3.951, 8.502], [9.731, 9.071, 2.469], [0.884, 2.124, 9.114], [10.248, 6.729, 8.944], [8.571, 6.598, 3.672], [1.031, 9.015, 5.697], [0.706, 7.717, 0.518], [3.316, 6.033, 3.693], [3.013, 3.733, 5.48], [1.94, 2.843, 0.946], [5.483, 3.377, 7.232], [5.049, 0.333, 10.587], [6.98, 10.375, 8.64], [8.263, 2.786, 1.765], [5.321, 6.244, 7.213], [0.442, 6.843, 3.364], [5.232, 10.619, 4.314]]}}, "run_times": ["melt and quench on the learned potential PET-MAD-S 1.6 (with VASP's single points, to correct its pressure), 6 runs (99 atoms): 4,453 to 6,354 s each on 4 vCPUs (Intel Xeon).", "r²SCAN+rVV10 relaxation in VASP, 6 runs (99 atoms): 245 to 459 s each on 16 vCPUs (AMD EPYC, Intel Xeon).", "r²SCAN response to a field in VASP, 4 runs (99 atoms): 1,631 to 2,828 s each on 16 vCPUs (AMD EPYC, Intel Xeon).", "a step, with no result: 2,841 s on 16 vCPUs (AMD EPYC).", "r²SCAN+rVV10 force constants in VASP, 4 runs (99 atoms): 512 to 738 s each on 16 vCPUs (AMD EPYC, Intel Xeon).", "r²SCAN+rVV10 elastic constants in VASP, 6 runs (99 atoms): 808 to 1,392 s each on 16 vCPUs (AMD EPYC, Intel Xeon).", "HSE06 levels in VASP, 4 runs (99 atoms): 186 to 366 s each on 16 vCPUs (AMD EPYC, Intel Xeon).", "r²SCAN optical spectrum in VASP, 4 runs (99 atoms): 932 to 1,461 s each on 16 vCPUs (AMD EPYC)."]}